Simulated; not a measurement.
{"formula": "YZn4Ga3", "space_group": "P4/mmm", "property": "Bader charges", "method": {"name": "r²SCAN, with Bader's analysis of the density", "program": "our DFT code", "known_error": "In our tests on over 100 crystals, our DFT code's and VASP's mean charges of an element differed by 0.01 e in the median, and by about 0.3 e at most, in perchlorates, where our DFT code's match a calculation with all the electrons."}, "notes": ["Sites are numbered by element in the order of the structure's list, and are given only where an element's atoms differ by 0.05 e or more.", "A Bader charge is not an oxidation state: in a salt it's usually smaller, and in an alloy it also counts how the atoms share the space.", "Our own script averages the atoms' charges, and gives any maximum of the density on a bond between two like atoms of a non-metal or metalloid to those atoms.", "Electrons between the atoms, as in an electride, count as an atom's unless the density has a maximum there."], "structure": {"cell": {"a": 4.198, "c": 7.987}, "sites": [["Y", "1a", 0, 0, 0], ["Zn", "4i", 0, 0.5, 0.3221], ["Ga", "1b", 0, 0, 0.5], ["Ga", "2h", 0.5, 0.5, 0.1491]], "relaxed_in": "r²SCAN", "starting_structure": "a calculated one from the Alexandria database"}, "values": {"mean_charges_e": {"Y": 1.67, "Zn": -0.02, "Ga": -0.54}, "charges_of_unlike_sites_e": {"Ga1": -0.32, "Ga2": -0.64}, "mean_basin_volumes_Å3": {"Y": 16.9, "Zn": 16.4, "Ga": 19.4}}, "ground_state": {"method": "r²SCAN", "program": "our DFT code", "energy_above_hull_meV_per_atom": 21, "magnetic_order": "none"}, "run_times": {"this_property": ["Our DFT code, r²SCAN single point with Bader charges (8 atoms, 648 k-points): 24 s on 4 vCPUs (AMD EPYC)."]}}